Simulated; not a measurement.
{"formula": "Cu2O", "space_group": "P2_1/m", "property": "surface energy and work function", "of": {"face": "(1 0 0)", "termination": "half a plane of Cu, with O at 0.45 Å beneath it as cut"}, "method": {"name": "r²SCAN on a slab", "program": "dft", "known_error": "In our r²SCAN tests, work functions were 0.2 eV too low on average and up to 0.7 (37 faces of 16 crystals), and five elements' mean surface energies within 21% of measurement; compounds' are untested."}, "notes": ["The surface stress is rough: in our test on one face of a metal, it went from 0.8 to 1.9 N/m with the mesh and the thickness.", "The cut leaves half of one plane on each side, and a face that ends in a whole plane can have very different values.", "The cut breaks 16.9 Cu–Cu (2.57 to 2.60 Å) and 8.5 Cu–O (1.86 Å) bonds per nm², for the two new faces together.", "The slab is bare and stoichiometric. A learned potential (PET-OMat) chose its cut and starting positions, from which r²SCAN relaxed it. A reconstruction may have been missed, and no other thickness was tried.", "The remaining notes are on the crystal's structure and ground state.", "r²SCAN binds monovalent Cu in oxides too weakly against divalent Cu and the metal, by about 0.1 eV for each Cu atom in our test against measurement. So it makes Cu₂O unstable against CuO and Cu, though the real one is stable.", "r²SCAN puts Cu's and Ag's filled d levels too high, so such a compound's gap is typically 0.8 to 1.5 eV too narrow, and can close."], "caution": "Some of these results are doubtful; see the notes after them.", "values": {"surface_energy_J_per_m2": 0.49, "work_function_eV": 5.3, "tensile_surface_stress_averaged_over_directions_N_per_m": 0.6, "outer_atoms_move_out_from_slab_middle_A": {"Cu": -0.95}}, "measured": ["Measured on Cu2O (Pn-3m): work function 4.9 eV (photoemission spectroscopy).", "Measured on Cu2O (cuprite, Pn-3m): work function 4.84 eV (300 K, approximate value).", "Measured on Cu2O (Pn-3m): work function 5.15 eV (photoemission)."], "structure": {"cell": {"a": 3.211, "b": 5.191, "c": 4.547, "beta": 99.09}, "sites": [["Cu", "2a", 0, 0, 0], ["Cu", "2d", 0.5, 0, 0.5], ["O", "2e", 0.1433, 0.25, 0.2929]], "relaxed_in": "r²SCAN", "starting_structure": "a calculated one from the Open Quantum Materials Database", "slab": {"atoms": 30, "thickness_A": 15.9, "surface_cell": {"a": 4.55, "b": 5.19, "gamma": 90.0}}}, "ground_state": {"method": "r²SCAN", "program": "dft", "energy_above_hull_meV_per_atom": 162, "magnetic_order": "none"}, "notes_on_the_results": {"notes": ["Relaxing moves Cu atoms by up to 1.6 Å, so the values are of a face that has rearranged, and may no longer end as it was cut.", "The slab has a gap of 0.10 eV, at whose middle the Fermi level is taken.", "The remaining notes are on the crystal's structure and ground state.", "The crystal's relaxation began in space group P2_1 with 6 atoms in the primitive cell, and ended within 0.03 Å of the higher symmetry of space group P2_1/m.", "Another structure of this formula, a measured one (COD 9007497) in space group Pn-3m, lies 136 meV per atom below the crystal."]}, "run_times": {"this_property": ["The learned potential PET-OMat, first guess at the structure, which DFT may not use (6 atoms): 6 s on 4 vCPUs (AMD EPYC).", "The learned potential PET-OMat, screening and relaxations of candidate slabs, 4 runs (at most 112 atoms): from 2.0 min (1 face) to 9.0 min (14 faces) on 16 vCPUs (AMD EPYC), summing to 17 min.", "r²SCAN relaxation in a fixed cell, 6 runs (cell with vacuum): from 67 s (30 atoms, 56 k-points, 6 steps) to 3.9 min (72 atoms, 20 k-points, 6 steps) on 16 vCPUs (AMD EPYC), summing to 18 min.", "r²SCAN single point, 11 runs: from 20 s (6 atoms, 2,772 k-points) to 3.6 min (72 atoms, 42 k-points, cell with vacuum) on 16 vCPUs (AMD EPYC), summing to 19 min.", "r²SCAN single point with band energies, 5 runs (cell with vacuum): from 72 s (30 atoms, 132 k-points, bands at 28 k-points) to 4.5 min (60 atoms, 56 k-points, bands at 20 k-points) on 16 vCPUs (AMD EPYC), summing to 18 min.", "Together these used 19 vCPU-hours.", "These runs were for 6 cuts of its faces together."]}}